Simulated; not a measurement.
{"formula": "Cr3AsN", "space_group": "I4/mcm", "property": "vacancy", "of": {"defect": "N vacancy", "charge": 0}, "method": {"name": "r²SCAN supercell, relaxed in a fixed cell", "program": "dft", "known_error": "In 25 pure metals the vacancy's energy was 0.3 eV from the measured one on average and up to 1.1 eV off; no alloy or metallic compound was checked, and of magnetic compounds only two oxides, whose O vacancies were 0.3 and 0.9 eV too high."}, "notes": ["It is in a ferrimagnetic supercell of 60 atoms that repeats every 9.4 Å.", "In the compound the chemical potential of N is at most its element's, and wherever it is lower, the vacancy costs less by as much.", "The remaining notes are on the crystal's structure and ground state.", "A real form can lie above another if it is made at high pressure or temperature. DFT can also misrank two forms, as r²SCAN puts rutile above anatase, and hcp Co above bcc.", "r²SCAN can give a metal moments that are too large, or that the real one lacks, and can choose the wrong order.", "r²SCAN's large moments on Cr made several metals' volumes over 5% too large in our tests.", "r²SCAN puts the magnetic metals Cr, Fe and Co too low in energy beside many of their compounds, so this crystal's energy above the hull may be too high."], "caution": "The crystal's structure or ground state is in some doubt; see the notes after the results.", "values": {"formation_energy_with_its_atom_put_in_its_element_eV": 2.79, "the_same_with_no_atom_moved_eV": 2.93, "element_as": "N₂ molecules", "change_of_net_moment_muB": 1.8}, "structure": {"cell": {"a": 5.357, "c": 8.293}, "sites": [["Cr", "4a", 0, 0, 0.25], ["Cr", "8h", 0.1737, 0.6737, 0], ["As", "4b", 0, 0.5, 0.25], ["N", "4c", 0, 0, 0]], "relaxed_in": "r²SCAN", "starting_structure": "a measured one from the Crystallography Open Database"}, "ground_state": {"method": "r²SCAN", "program": "dft", "energy_above_hull_meV_per_atom": 137, "magnetic_order": "ferrimagnetic", "kind_of_order_is_decided_in_this_method": false}, "notes_on_the_results": {"notes": ["Relaxing moves the nearest atoms: 6 Cr by 0.03 Å inwards.", "A learned potential (PET-OMat) gave DFT its first guess, and found no other low minimum by pushing the atoms around this vacancy.", "The remaining notes are on the crystal's structure and ground state.", "Another structure of this formula, one built by analogy in space group Cmcm, lies 26 meV per atom below the crystal.", "The magnetic order is undecided, since the lowest states are too close to rank with confidence."]}, "run_times": {"this_property": ["The learned potential PET-OMat, relaxations of a supercell with a vacancy (59 atoms, 1 defect position): 77 s on 16 vCPUs (AMD EPYC).", "r²SCAN relaxation in a fixed cell, 2 runs (3×3×3 k-mesh, spin-polarised): 83 s (60 atoms, 4 steps) and 1.7 min (59 atoms, 6 steps) on 16 vCPUs (AMD EPYC).", "r²SCAN single point, 3 runs (spin-polarised): from 64 s (59 atoms, 3×3×3 k-mesh) to 6.8 min (59 atoms, 210 k-points) on 16 vCPUs (AMD EPYC), summing to 9.2 min.", "r²SCAN single point (10 atoms, 162 k-points, spin-polarised): 22 s on 4 vCPUs (AMD EPYC).", "Together these used 3.6 vCPU-hours.", "Its runs, timed or not, include those on the perfect crystal, but not any shared ones behind its element's energy."]}}